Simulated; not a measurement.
{"formula": "Ca3ReO6", "space_group": "P2_1/c", "property": "refractive index and optical absorption", "method": {"name": "r²SCAN by independent particles, moved to HSE06's gap, without excitons, local fields, phonons or spin–orbit coupling", "program": "dft", "known_error": "We have no test on magnets, and in our tests on 54 other crystals with direct gaps over 1.2 eV, it missed the refractive index measured below the gap by 3% on average."}, "notes": ["Spin–orbit coupling, which is left out, may change the gap and this spectrum.", "The onsets share the error of HSE06's gap. In our one test on a magnet of a 4d or 5d metal HSE06's gap was about 2 eV wider than the measured one, and in 44 magnetic insulators of 3d metals it missed by 0.7 eV on average.", "The remaining notes are on the crystal's structure and ground state.", "A real form can lie above another if it is made at high pressure or temperature. DFT can also misrank two forms, as r²SCAN puts rutile above anatase, and hcp Co above bcc.", "The magnetic orders were compared without spin–orbit coupling, which is strong on Re, and can change which is lowest.", "r²SCAN can choose the wrong magnetic order, or give one to a crystal that really has none."], "caution": "Some of these results are doubtful; see the notes after them.", "values": {"refractive_index_at_long_wavelengths": 2.46, "electronic_permittivity": 6.08, "refractive_index_at_589_nm": 0.97, "refractive_index_at_589_nm_by_polarisation": {"at 49° from c": 0.75, "along b": 0.9, "at 15° from a": 1.27}, "birefringence_at_long_wavelengths": 0.456, "birefringence_at_589_nm": 0.521, "abbe_number": null, "onset_of_direct_absorption_at_1_per_μm_eV": 1.33, "onset_above_band_gap_eV": 0.05, "onset_of_direct_absorption_at_10_per_μm_eV": 1.54, "direct_absorption_at_589_nm_per_μm": 18, "efficiency_of_an_ideal_solar_cell_0.5_μm_thick_by_direct_absorption_percent": 24.5}, "structure": {"cell": {"a": 5.496, "b": 5.809, "c": 9.677, "beta": 124.21}, "sites": [["Ca", "2a", 0, 0, 0], ["Ca", "4e", 0.2597, 0.0598, 0.7464], ["Re", "2d", 0.5, 0, 0.5], ["O", "4e", 0.1606, 0.0543, 0.2737], ["O", "4e", 0.2641, 0.6701, 0.0464], ["O", "4e", 0.4028, 0.2208, 0.071]], "relaxed_in": "r²SCAN", "starting_structure": "a calculated one from the Materials Project"}, "ground_state": {"method": "r²SCAN", "program": "dft", "energy_above_hull_meV_per_atom": 6, "magnetic_order": "antiferromagnetic", "kind_of_order_is_decided_in_this_method": false}, "notes_on_the_results": {"notes": ["Every transition is moved up by 1.07 eV, which makes the least direct gap 1.33 eV, as in HSE06. The band gap in HSE06 is 1.28 eV, and without phonons nothing is absorbed between the two.", "The transition across r²SCAN's least direct gap is forbidden or nearly so: its Kane energy 2|p|²/m is under 0.01 eV. No transition at that point up to 3.0 eV higher has a mean Kane energy of 1 eV.", "The polarisations' onsets lie close together: their spread, from where one reaches 1 per μm to where all do, is 0.03 eV.", "Up to 8 eV, the mean ε₂, smoothed, has peaks of 12 at 1.6 eV, 2.1 at 2.0 eV, 0.55 at 2.5 eV and 6.2 at 5.4 eV.", "Light of 589 nm lies above the direct gap, so the index there is the real part of a complex one, which we haven't tested and which can change fast with the wavelength. The mean index rises by 0.6261 from 656 to 486 nm, for an Abbe number of -0.1, which doesn't count, since the crystal absorbs at or near those wavelengths.", "The mean indices, the absorption, its onsets and the efficiency are from n and k averaged over the three principal polarisations, whose permittivities are the eigenvalues of the complex tensor. The electronic permittivity is the mean of those eigenvalues in the static limit, and so needn't be the mean index squared. At 589 nm the three polarisations have indices of 0.77, 0.90 and 1.23, and coefficients 4πk/λ of 30, 18 and 5.4 per μm. The principal polarisations aren't all linear here, so their indices differ from those of linear ones, which give the birefringence. Where the polarisations differ much, a real film or powder can be far from their mean, depending on its grains' size and orientation. Strong transitions at lower photon energies push at least one polarisation's ε₁ near or below zero there. Local fields and those transitions' lifetimes would move and weaken that resonance, so the values at this wavelength are only rough.", "Sunlight (AM1.5G) offers 36.2 mA/cm² above the band gap of 1.28 eV, of which a film 500 nm thick on a mirror, with no reflection at its front, absorbs 27.2. With only the radiative loss of a perfect absorber with that gap, a film's efficiency would be 24.5%. That is as uncertain as the absorption near the edge.", "The shift exceeds the gap that it corrects, so the strength of the absorption near the edge is uncertain. Where that absorption is strong, the index is uncertain too, even at long wavelengths. In a magnet one shift for all transitions is crude, and those within an ion's own shell, which colour many such crystals, are missing. If p, d or f levels of Re form a band edge, spin–orbit coupling mixes them, which can brighten a weak or forbidden transition, though not one that parity forbids.", "HSE06 can hold up moments and open a false gap in a compound of a 4d or 5d metal that is really a metal, as many ruthenates and molybdates are.", "The remaining notes are on the crystal's structure and ground state.", "The crystal lies 6 meV per atom above another structure of this formula, one from OQMD in space group R-3.", "The magnetic order is undecided, since the lowest states are too close to rank with confidence.", "The gap depends on the order: in r²SCAN and on the same k-points, another state, with a net moment of 1.0 μB per formula unit, has no gap.", "The ground state's band edges weren't searched for again with spin–orbit coupling, so its gap with that may be too wide.", "Without a U, the gap in r²SCAN of a compound with moments on an open d shell can be several times too narrow."]}, "run_times": {"this_property": ["HSE06 single point with band energies (40 atoms, 18 k-points, bands at 8 k-points, spin-polarised): 83 s on 32 vCPUs (AMD EPYC).", "r²SCAN single point with independent-particle optics, 2 runs (40 atoms, 180 k-points, spin-polarised): 2.2 min (1 k-point for the optics, 126 empty bands) and 79 min (193 empty bands) on 16 vCPUs (AMD EPYC).", "Together these used 22 vCPU-hours."]}}